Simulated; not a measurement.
{"formula": "HfRuSn", "space_group": "P-62m", "property": "Bader charges", "method": {"name": "r²SCAN, with Bader's analysis of the density", "program": "our DFT code", "known_error": "In our tests on over 100 crystals, our DFT code's and VASP's mean charges of an element differed by 0.01 e in the median, and by about 0.3 e at most, in perchlorates, where our DFT code's match a calculation with all the electrons."}, "notes": ["Sites are numbered by element in the order of the structure's list, and are given only where an element's atoms differ by 0.05 e or more.", "A Bader charge is not an oxidation state: in a salt it's usually smaller, and in an alloy it also counts how the atoms share the space.", "Our own script averages the atoms' charges, and gives any maximum of the density on a bond between two like atoms of a non-metal or metalloid to those atoms.", "Electrons between the atoms, as in an electride, count as an atom's unless the density has a maximum there.", "The values leave out spin–orbit coupling."], "structure": {"cell": {"a": 7.613, "c": 3.298}, "sites": [["Hf", "3f", 0.388, 0, 0], ["Ru", "1a", 0, 0, 0], ["Ru", "2d", "1/3", "2/3", 0.5], ["Sn", "3g", 0.7191, 0, 0.5]], "relaxed_in": "r²SCAN", "starting_structure": "a calculated one from the Alexandria database"}, "values": {"mean_charges_e": {"Hf": 1.57, "Ru": -1.42, "Sn": -0.14}, "charges_of_unlike_sites_e": {"Ru1": -1.16, "Ru2": -1.55}, "mean_basin_volumes_Å3": {"Hf": 14.1, "Ru": 21.2, "Sn": 19.9}}, "ground_state": {"method": "r²SCAN", "program": "our DFT code", "energy_above_hull_meV_per_atom": 35, "magnetic_order": "none"}, "run_times": {"this_property": ["Our DFT code, r²SCAN single point with Bader charges (9 atoms, 735 k-points): 63 s on 4 vCPUs (Intel Xeon)."]}}